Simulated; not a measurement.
{"formula": "PbTe", "space_group": "Fm-3m", "property": "quasiparticle band gap", "method": {"name": "G₀W₀ from r²SCAN, without phonons or spin–orbit coupling, but for the values that name the coupling", "program": "dft", "known_error": "In our tests on nine simple compounds of Tl, Pb or Bi, G₀W₀ from r²SCAN was 0.3 eV too wide on average with spin–orbit coupling."}, "notes": ["For the gap with spin–orbit coupling, each band edge is moved as the coupling moves it in r²SCAN.", "The DFT code gives the quasiparticle levels, and our own scripts extrapolate them in plane waves and k-points and interpolate them onto a denser mesh of k-points.", "The remaining notes are on the crystal's structure and ground state.", "The ground state's two gaps alone don't show whether spin–orbit coupling has inverted the bands."], "caution": "The crystal's structure or ground state is in some doubt; see the notes after the results.", "values": {"band_gap_eV": 1.24, "gap_type": "direct", "valence_top_at": "L", "conduction_bottom_at": "L", "least_direct_gap_eV": 1.24, "numerical_error_eV": 0.06, "quasiparticle_weight_at_valence_top": 0.77, "quasiparticle_weight_at_conduction_bottom": 0.79, "gap_between_the_same_states_in_r²SCAN_eV": 1.05, "gap_between_the_same_states_with_bare_exchange_eV": 4.8, "band_gap_with_spin_orbit_eV": 0.3, "least_direct_gap_with_spin_orbit_eV": 0.3}, "measured": ["The measured band gap is 0.19 eV, at 4 K, taken here to be of the form with space group Fm-3m (quoted by Romero et al., arXiv:0808.3152, 2008).", "A measured gap includes the effects of vibrations and of spin–orbit coupling, which usually narrow it, and an optical one is lower again by the exciton's binding. Where the gap is indirect, a value that isn't said to be direct or indirect may be the lowest direct gap.", "Measured: band gap 0.31 eV (direct).", "Measured: band gap 0.31 eV (rock salt, 300 K).", "Measured: band gap 0.19 eV (rock salt, 4 K, earlier experiment).", "Measured: smallest direct gap 0.32 eV (rocksalt, 300 K).", "Measured: smallest direct gap 0.32 eV (rocksalt, 300 K, direct)."], "structure": {"cell": {"a": 6.491}, "sites": [["Pb", "4a", 0, 0, 0], ["Te", "4b", 0.5, 0.5, 0.5]], "relaxed_in": "r²SCAN+rVV10", "starting_structure": "a calculated one from the Materials Project"}, "ground_state": {"method": "r²SCAN+rVV10", "program": "dft", "energy_above_hull_meV_per_atom": 0, "band_gap_eV": 1.02, "band_gap_with_spin_orbit_eV": 0.09, "magnetic_order": "none"}, "notes_on_the_results": {"notes": ["G₀W₀ starts from r²SCAN without rVV10, whose gap on this structure is 1.05 eV.", "On 216 k-points, with the screening and the empty bands cut off at 100 eV, G₀W₀'s gap is an unconverged 1.10 eV. Extrapolating the mesh, from 64 and 216 points, changes that by +0.02 eV. Extrapolating the basis, by runs with harder PAW files and cutoffs of up to 600 eV on a coarser mesh, changes it by +0.12 eV. The numerical error is about ±0.06 eV, mostly from the basis.", "With the coupling, r²SCAN's least direct gap is 0.10 eV. Its bands are taken not to be inverted, since the states on the gap's two sides don't exchange their weights on the elements.", "The remaining notes are on the crystal's structure and ground state.", "The crystal's relaxation moved far from the starting structure.", "The crystal's relaxation began in space group Pnma with 8 atoms in the primitive cell, and ended within 0.03 Å of the higher symmetry of space group Fm-3m."]}, "run_times": {"this_property": ["G₀W₀@r²SCAN quasiparticle energies with their ground state, 5 runs (2 atoms): from 5 s (2×2×2 k-mesh, 170 bands, 100 eV screening cutoff) to 21 s (2×2×2 k-mesh, 1,261 bands, 400 eV screening cutoff) on 4 vCPUs (AMD EPYC), summing to 60 s.", "G₀W₀@r²SCAN quasiparticle energies with their ground state (2 atoms, 2×2×2 k-mesh, 2,301 bands, 600 eV screening cutoff): 23 s on 16 vCPUs (AMD EPYC).", "r²SCAN+rVV10 single point with band energies (2 atoms, 5×5×5 k-mesh, bands at 17 k-points): 4 s on 4 vCPUs (AMD EPYC).", "r²SCAN single point, 2 runs (2 atoms): 3 s (8×8×8 k-mesh) and 6 s (5×5×5 k-mesh) on 4 vCPUs (Intel Xeon).", "r²SCAN single point with band energies, 3 runs (2 atoms, 5×5×5 k-mesh): from 3 s (bands at 47 k-points) to 6 s (bands at 13 k-points) on 4 vCPUs, summing to 12 s.", "r²SCAN+SOC single point with band energies, 2 runs (2 atoms, 5×5×5 k-mesh): 5 s (with a search for the band edges over many further k-points) and 5 s (bands at 7 k-points) on 4 vCPUs (AMD EPYC).", "Together these used 12 vCPU-minutes."]}}